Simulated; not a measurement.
{"formula": "KSrTaS4", "space_group": "P2_1/m", "property": "effective masses", "method": {"name": "r²SCAN+rVV10 without spin–orbit coupling or phonons, as the bare bands' conductivity masses, averaged over each edge's carriers at 300 K", "program": "The DFT code and BoltzTraP2 26.3.1", "known_error": "In our tests against HSE06 with spin–orbit coupling, r²SCAN's mean masses were 8% off for the electrons of 12 semiconductors and 13% off for the holes of nine, which were mostly too light."}, "notes": ["A carrier's mass is the harmonic mean over directions.", "The distance to the next band is the least at one k-point, among the states within 0.1 eV of the edge.", "Coordinates of k are in the reciprocal axes of the conventional cell.", "The remaining notes are on the crystal's structure and ground state.", "The gap in r²SCAN+rVV10 is typically 20 to 30% too narrow, by our tests."], "structure": {"cell": {"a": 6.968, "b": 6.84, "c": 8.629, "beta": 107.63}, "sites": [["K", "2e", 0.2228, 0.25, 0.4331], ["Sr", "2e", 0.2708, 0.25, 0.9463], ["Ta", "2e", 0.7162, 0.25, 0.8072], ["S", "2e", 0.9049, 0.25, 0.0721], ["S", "2e", 0.9152, 0.25, 0.6425], ["S", "4f", 0.4983, 0.008, 0.2384]], "relaxed_in": "r²SCAN+rVV10", "starting_structure": "a calculated one from the Alexandria database"}, "values": {"electron_mass_mₑ": 1.2, "electron_masses_by_direction_mₑ": {"along b": 0.68, "at 14° from c": 1.4, "at 14° from the normal to the bc plane": 4.1}, "electron_density_of_states_mass_mₑ": 1.6, "effective_density_of_conduction_states_at_300_K_per_cm3": 5.2e+19, "conduction_bottom_at": "Γ", "distance_to_the_next_conduction_band_eV": 0.3, "hole_mass_mₑ": 1.3, "hole_masses_by_direction_mₑ": {"along b": 0.54, "along [10−1]": 2.8, "at 13° from [101]": 9.8}, "hole_density_of_states_mass_mₑ": 3.9, "effective_density_of_valence_states_at_300_K_per_cm3": 1.9e+20, "valence_top_at": "near k = (0.34, 0, 0.21)", "distance_to_the_next_valence_band_eV": 0.02}, "ground_state": {"method": "r²SCAN+rVV10", "program": "dft", "energy_above_hull_meV_per_atom": 0, "magnetic_order": "none"}, "notes_on_the_results": {"notes": ["The valence band comes within 0.02 eV of its top at Γ too."]}, "run_times": {"this_property": ["r²SCAN+rVV10 single point with band energies, 5 runs (14 atoms, 24 k-points): from 12 s (bands at 42 k-points) to 20 s (bands at 320 k-points) on 16 vCPUs, summing to 75 s.", "r²SCAN+rVV10 single point with band energies (14 atoms, 24 k-points, bands at 1 k-point): 17 s on 4 vCPUs (Intel Xeon).", "BoltzTraP2, band interpolation and Boltzmann transport (14 atoms, 6 bands, 485 irreducible k-points): 6 s on 4 vCPUs (AMD EPYC).", "Together these used 22 vCPU-minutes."]}}